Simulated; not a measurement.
{"formula": "EuCrO4", "space_group": "I4_1/amd", "property": "lattice thermal conductivity", "of": {"temperature_K": 300}, "method": {"name": "the phonons' Boltzmann equation with three-phonon, four-phonon and isotope scattering but none by electrons or spins, and wave-like tunnelling between branches, on forces from r²SCAN", "program": "The DFT code, phono3py 4.13 and FourPhonon 1.3, with our own scripts for the force constants", "known_error": "In our test on six metals, against the lattice's part in published calculations that have the electrons' scattering, three came within 15% and three were about 2 to 4 times too high, and four carbides and nitrides that we checked for their high values were 4 to 9 times too high."}, "notes": ["The conductivity is a mean over directions, for the perfect lattice as it is at 0 K, whether or not that survives to this temperature.", "The force constants were fitted to the forces in 76 randomly displaced supercells, without the long-range forces of Born charges, which need a gap.", "The forces are those of the ferromagnetic state that was calculated, at 0 K. Heat that the spins carry is left out, and so is their scattering of phonons. That scattering would lower the lattice's part, above all where the spins are disordered.", "In r²SCAN the crystal has no gap, or one of under 0.1 eV. Heat that electrons carry, which is most of a good metal's, is left out, and so is their scattering of phonons. In our test, InAs, InSb and black phosphorus, whose calculated gaps are under 0.1 eV, came within 13% of their measured conductivities. Cu, TiC and θ-TaN came within 15% of the lattice's part in published calculations that have that scattering, but W was 4 times as high. Al was about 2 to 3.5 times as high as published even without it. TiN, HfN, TaC and NbC, which were checked for their high values, were 4 to 9 times as high as published lattice parts.", "The strongest bonds set the cubic forces' share, which says little of a loosely held atom.", "The carriers' medians are weighted by the heat that each mode carries, and that of the free path needn't be the product of the other two. These medians follow whichever modes still carry the heat, so more scattering can raise them.", "Branches are counted from the lowest at each wavevector.", "The phonons' mesh has 686 wavevectors, and a listed mode's share of the heat is that of all its equivalent wavevectors together. The modes nearest Γ also stand for the longer waves that the mesh misses, so their shares, and those of the lowest frequencies, depend on the mesh.", "Tunnelling between branches is in the conductivity, and is left out of the shares of the heat and of the medians.", "The heat capacity and the diffusivity too are the vibrations' alone.", "The supercells' electrons are smeared by 0.2 eV, which weakens any anomaly that comes from the Fermi surface.", "Wavevectors q are in the reciprocal axes of the conventional cell.", "The remaining notes are on the crystal's structure and ground state.", "r²SCAN can make the volume of a compound of divalent Eu 5% too small. It also binds trivalent Eu too weakly, by about 0.6 eV for each Eu atom beyond its usual error, in our test against measurement.", "r²SCAN can give a metal moments that are too large, or that the real one lacks, and can choose the wrong order."], "caution": "Some of these results are doubtful; see the notes after them.", "values": {"conductivity_W_per_m_K": 6.0, "conductivity_by_axis_W_per_m_K": {"a": 5.5, "b": 5.5, "c": 7.0}, "isotopically_pure_conductivity_W_per_m_K": 6.1, "conductivity_in_100_nm_grains_W_per_m_K": 4.0, "conductivity_by_axis_within_one_100_nm_grain_W_per_m_K": {"a": 3.8, "b": 3.8, "c": 4.4}, "frequency_below_which_heat_is_carried_in_100_nm_grains_cm-1": {"50%": 59, "90%": 133}, "percent_of_heat_by_the_lowest_three_branches_in_100_nm_grains": 81, "lattice_thermal_diffusivity_mm2_per_s": 2.7, "isochoric_heat_capacity_MJ_per_m3_K": 2.22, "heat_carriers": {"median_free_path_nm": 42, "median_speed_km_per_s": 2.9, "median_lifetime_ps": 14, "percent_of_heat_capacity_that_carries_half_the_heat": 1.2}, "frequency_below_which_heat_is_carried_cm-1": {"50%": 51, "90%": 101}, "percent_of_heat_by_frequency_cm-1": {"0 to 20": 9, "20 to 40": 20, "40 to 60": 35, "60 to 80": 18, "80 to 100": 7, "100 to 120": 3, "120 to 140": 1, "140 to 160": 1, "160 to 180": 0, "180 to 200": 0, "over 200": 5}, "percent_of_heat_by_branch": {"1": 37, "2": 31, "3": 20, "4": 3, "5": 1, "6": 1, "7 to 36": 8}, "modes_that_carry_the_most_heat": [{"branch": 3, "at": "q = (1/7, 0, 1/7)", "equivalent_wavevectors": 8, "frequency_cm-1": 55, "speed_km_per_s": 5.4, "lifetime_ps": 20, "percent_of_heat": 4.4}, {"branch": 1, "at": "q = (1/7, 0, 1/7)", "equivalent_wavevectors": 8, "frequency_cm-1": 21, "speed_km_per_s": 2.5, "lifetime_ps": 72, "percent_of_heat": 3.5}, {"branch": 2, "at": "q = (1/7, 0, 0)", "equivalent_wavevectors": 4, "frequency_cm-1": 17, "speed_km_per_s": 2.6, "lifetime_ps": 120, "percent_of_heat": 3.5}, {"branch": 3, "at": "q = (1/7, 0, 0)", "equivalent_wavevectors": 4, "frequency_cm-1": 37, "speed_km_per_s": 5.4, "lifetime_ps": 23, "percent_of_heat": 2.8}, {"branch": 3, "at": "q = (1/7, 1/7, 1/7)", "equivalent_wavevectors": 8, "frequency_cm-1": 59, "speed_km_per_s": 5.0, "lifetime_ps": 16, "percent_of_heat": 2.6}, {"branch": 2, "at": "q = (2/7, 1/7, 0)", "equivalent_wavevectors": 8, "frequency_cm-1": 38, "speed_km_per_s": 4.7, "lifetime_ps": 19, "percent_of_heat": 2.5}, {"branch": 1, "at": "q = (2/7, 1/7, 1/7)", "equivalent_wavevectors": 16, "frequency_cm-1": 40, "speed_km_per_s": 3.6, "lifetime_ps": 17, "percent_of_heat": 2.5}, {"branch": 2, "at": "q = (1/7, 0, 1/7)", "equivalent_wavevectors": 8, "frequency_cm-1": 35, "speed_km_per_s": 3.6, "lifetime_ps": 24, "percent_of_heat": 2.4}], "heat_capacity_weighted_anharmonic_linewidth_percent_of_frequency": 2.7, "cubic_forces_at_classical_thermal_displacements_percent_of_harmonic": 16, "four_phonon_percent_of_heat_carrying_phonons_scattering": 9, "tunnelling_percent_of_conductivity": 3}, "structure": {"origin_choice": 2, "cell": {"a": 7.328, "c": 6.371}, "sites": [["Eu", "4a", 0, 0.75, 0.125], ["Cr", "4b", 0, 0.25, 0.375], ["O", "16h", 0, 0.071, 0.2138]], "relaxed_in": "r²SCAN", "starting_structure": "a measured one from the Crystallography Open Database"}, "ground_state": {"method": "r²SCAN", "program": "dft", "energy_above_hull_meV_per_atom": 0, "magnetic_order": "ferromagnetic"}, "notes_on_the_results": {"notes": ["The conductivity would be 11% higher without four-phonon scattering, and 1% higher in the relaxation-time approximation.", "Our own correction for the longest sound waves, which phono3py's mesh samples poorly, gives 12% of the conductivity.", "The grains' walls are taken to scatter every phonon. The conductivity in grains includes 0.21 W/(m K) of tunnelling, which was calculated again with the walls' scattering added to the modes' widths. The values by axis within one grain include tunnelling.", "Tunnelling isn't calculated again for the mean values without four-phonon scattering and with one isotope of each element, but is held at 0.21 W/(m K).", "By the fitted force constants, the lowest optical mode at Γ is 71 cm⁻¹, moving the atoms mostly perpendicular to c, with 100% of its kinetic energy on O; and the lowest mode of the waves that double the cell, at the zone-boundary point q = (0, 0, 1), is 36 cm⁻¹, moving the atoms mostly perpendicular to c, with 63% of its kinetic energy on Eu, 20% on O and 17% on Cr. Under 40 cm⁻¹ the fit can be off by tens of cm⁻¹, and can hide a weak instability. A mode can be low because its atoms are heavy, so these shares needn't show which atom is held most loosely.", "A separate calculation of its harmonic spectrum, by frozen waves, found no imaginary mode at its own wavevectors.", "The remaining notes are on the crystal's structure and ground state.", "Its Eu has a moment of about 6 μB, which marks it as trivalent, or nearly so. The real trivalent ion has no moment in its ground state, since its orbital moment, which is left out here, cancels its spin. r²SCAN also puts its one empty majority-spin 4f level at or just above the Fermi level, which closes any real gap or makes it far too narrow.", "The Cr ions lie on a symmetry axis and, by a rough count from the net moment, may have their d level partly filled, and no run started from a Jahn–Teller distortion that alternates from ion to ion. So r²SCAN could have missed a gap that needs such a distortion, or an order of the orbitals or charges.", "r²SCAN puts europium's filled 4f states too high, which often closes a gap, and then makes its magnetic order unreliable. In that functional the crystal's electrons nearly fill whole bands, so the real one may well be a semiconductor."]}, "run_times": {"this_property": ["Drawing of randomly displaced supercells: 1 s on 4 vCPUs (AMD EPYC).", "r²SCAN single point, 80 runs (spin-polarised): from 37 s (36 atoms, 32 k-points) to 3.9 min (60 atoms, 72 k-points) on 16 vCPUs, summing to 96 min.", "phono3py and FourPhonon, phonon Boltzmann transport with three-phonon scattering and randomly sampled four-phonon processes, after a fit of force constants to given forces (12 atoms, 686 three-phonon q-points): 2.6 min on 16 vCPUs (AMD EPYC).", "Together these used 26 vCPU-hours."]}}